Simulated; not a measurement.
{"pair": "P–Zr", "atomic_numbers": [15, 40], "series": ["Short-range repulsion between P and another atom", "Short-range repulsion between Zr and another atom"], "about": "The energy of two neutral atoms as they're pushed together, over that of the separate atoms in the same method. It sets how an ion scatters and slows in plasma etching, sputtering and implantation. Each value is that of the lowest electronic state found with the nuclei at rest. A real collision can be too fast to stay in that state, and can eject electrons, and in a solid the neighbours change the last few eV.", "method": "All-electron calculations in PySCF, spin-unrestricted, with scalar relativity (spin-free X2C), Gaussian nuclei, density fitting and no spin–orbit coupling. The basis is Dyall's uncontracted all-electron triple-zeta one, to which we added even-tempered diffuse functions, and d and f functions in its gaps. It has no counterpoise correction. Of the functionals, r²SCAN is the main one, and only ωB97M-V has a term for dispersion.", "search": "At each distance r²SCAN searched the spins and the numbers of filled σ, π, δ and φ orbitals, in the like double-zeta basis, with real orbitals and the symmetry C2v. It moved one electron at a time, tried the neighbouring distances' configurations and orbitals, and tried opposite spins on the two atoms. The other methods ranked up to twelve of its configurations within 2 eV of its lowest, in that basis. Its own lowest few and each of theirs were then run in the triple-zeta basis, where each method gives its lowest. They all start from r²SCAN's orbitals, so they can miss a state that it puts higher or lacks, as where Hartree–Fock would part the two spins further, or slide into another of the same symmetry. No solution's stability was tested, so one may be a saddle point, and too high. For each free atom, up to eight within 2 eV were run in every method. A d-block atom was also run from every high-spin filling of its s and d orbitals, and of their hybrids. Under about 100 eV, Hartree–Fock then made a like search of its own for the pair, and gives the lower of its two results. MP2 and CCSD(T) weren't run on that search's states.", "correlated_methods": "CCSD(T) is unrestricted MP2 in the triple-zeta basis, plus the difference between CCSD(T) and MP2 in the double-zeta one, without its highest empty orbitals. For the pair it's the lowest over the configurations that are lowest in r²SCAN, ωB97M-V or MP2. A run with an amplitude over 0.6 has broken down, and isn't counted, for the pair or for an atom. CCSD(T) also needs the same Hartree–Fock determinant in both bases. So under 100 eV it isn't given where a jump in the difference between their MP2 correlation energies suggests otherwise, as at about 0.2% of points. MP2 and CCSD(T) correlate the outer 35 of the 55 electrons, and are given only at distances where a gap still lies between those and the rest. In MP2 tests of four heavy pairs that freeze shallow shells, that raised the repulsion by up to 4% at 20 to 110 eV, and by up to 16% at a few eV.", "formulas": "ZBL, Kr–C and Molière aren't calculations of this pair. They're the general screened Coulomb formulas that simulators of sputtering and implantation use, with the last two on Firsov's screening length, as in SDTrimSP's manual (Mutzke et al., report IPP 2019-02).", "numerical_checks": "A sample of 89 pairs was searched again, about twice as widely. Atoms with open d shells are the hardest to search, and there is one such atom in 39 of those pairs, and two in 14. Of the sample's 1845 distances, the second search was over 0.05 eV lower at 5 (at worst by 0.08 eV, for Mg–La at 2.2 Å, or 4% of its energy of 2.11 eV), and the first at 4 (at worst by 0.12 eV, for Br–Zr at 2 Å, or 7.1% of its energy of -1.67 eV). At 24 test geometries of 12 pairs, a much finer grid, exact integrals on the same density, and dropping fewer nearly dependent functions each moved r²SCAN's repulsion by at most 0.004 eV, and at most 0.7%.", "lab_check": "This sort of pair hasn't been checked against measurements, which we have only for pairs of noble gases. Pairs of noble gases missed our check against 26 curves of 14 pairs, which were fitted to the scattering of fast beams between 1954 and 1974, and mostly come from one review (Leonas, Sov. Phys. Usp. 15, 266 (1973)). At the middles of those curves, from 0.4 to 78 eV, r²SCAN's closest approach is off by a mean 5.4% (the mark was 5%, the signed mean is +3.7% and the worst 13%), CCSD(T)'s by 5.4% and the ZBL formula's by 9.7%. In its changes between pairs, of a mean 0.61 Å, r²SCAN is off by 21% (the mark was a third), with the right sign in 219 of the 222 over 0.1 Å.", "doubts": ["CCSD(T) puts the free Zr atom's configuration that is lowest in r²SCAN 0.7 eV over another. So the two methods' curves end in unlike atoms, and r²SCAN's last few eV are less sure, as are the formulas' errors against them."], "free_atoms_in_r²SCAN": {"P": {"spin": 3, "highest_filled_level_eV": -6.68}, "Zr": {"spin": 4, "highest_filled_level_eV": -3.19, "spin_in_other_methods": {"LDA": 2, "ωB97M-V": 2, "Hartree–Fock": 2, "MP2": 2, "CCSD(T)": 2}}}, "energies_eV": [{"distance_Å": 0.2, "r²SCAN": 10991.7, "LDA": 10970.9, "PBE0": 10987.8, "ωB97M-V": 10992.8, "Hartree–Fock": 11007.1, "ZBL": 10816.9, "Kr–C": 10729.6, "Molière": 10415.5}, {"distance_Å": 0.25, "r²SCAN": 6734.8, "LDA": 6718.6, "PBE0": 6731.7, "ωB97M-V": 6735.8, "Hartree–Fock": 6745.7, "MP2": 6737.7, "CCSD(T)": 6739.6, "ZBL": 6681.9, "Kr–C": 6692.0, "Molière": 6633.4}, {"distance_Å": 0.3, "r²SCAN": 4394.1, "LDA": 4380.3, "PBE0": 4391.6, "ωB97M-V": 4395.0, "Hartree–Fock": 4403.4, "MP2": 4395.9, "CCSD(T)": 4397.6, "ZBL": 4367.9, "Kr–C": 4416.5, "Molière": 4511.4}, {"distance_Å": 0.35, "r²SCAN": 3035.3, "LDA": 3022.9, "PBE0": 3033.3, "ωB97M-V": 3036.2, "Hartree–Fock": 3044.7, "MP2": 3037.1, "CCSD(T)": 3038.8, "ZBL": 2977.7, "Kr–C": 3033.6, "Molière": 3212.0}, {"distance_Å": 0.4, "r²SCAN": 2190.7, "LDA": 2179.3, "PBE0": 2189.2, "ωB97M-V": 2191.6, "Hartree–Fock": 2201.5, "MP2": 2192.7, "CCSD(T)": 2194.7, "ZBL": 2097.7, "Kr–C": 2147.9, "Molière": 2362.8}, {"distance_Å": 0.45, "r²SCAN": 1597.6, "LDA": 1588.1, "PBE0": 1596.3, "ωB97M-V": 1598.3, "Hartree–Fock": 1607.1, "MP2": 1598.1, "CCSD(T)": 1600.0, "ZBL": 1517.4, "Kr–C": 1558.1, "Molière": 1780.0}, {"distance_Å": 0.5, "r²SCAN": 1164.0, "LDA": 1156.3, "PBE0": 1162.9, "ωB97M-V": 1164.3, "Hartree–Fock": 1170.8, "MP2": 1163.5, "CCSD(T)": 1164.9, "ZBL": 1121.7, "Kr–C": 1153.1, "Molière": 1365.0}, {"distance_Å": 0.6, "r²SCAN": 658.2, "LDA": 652.3, "PBE0": 657.5, "ωB97M-V": 658.5, "Hartree–Fock": 664.0, "MP2": 657.5, "CCSD(T)": 658.8, "ZBL": 645.3, "Kr–C": 662.9, "Molière": 833.3}, {"distance_Å": 0.7, "r²SCAN": 406.6, "LDA": 401.7, "PBE0": 406.1, "ωB97M-V": 406.9, "Hartree–Fock": 412.4, "MP2": 406.2, "CCSD(T)": 407.3, "ZBL": 391.0, "Kr–C": 400.9, "Molière": 526.3}, {"distance_Å": 0.8, "r²SCAN": 265.5, "LDA": 261.3, "PBE0": 265.2, "ωB97M-V": 265.8, "Hartree–Fock": 271.5, "MP2": 265.4, "CCSD(T)": 266.5, "ZBL": 246.3, "Kr–C": 252.0, "Molière": 340.2}, {"distance_Å": 0.9, "r²SCAN": 174.5, "LDA": 170.6, "PBE0": 174.1, "ωB97M-V": 174.6, "Hartree–Fock": 180.3, "MP2": 174.4, "CCSD(T)": 175.5, "ZBL": 159.8, "Kr–C": 163.2, "Molière": 223.6}, {"distance_Å": 1.0, "r²SCAN": 113.5, "LDA": 110.0, "PBE0": 113.1, "ωB97M-V": 113.5, "Hartree–Fock": 118.5, "MP2": 113.3, "CCSD(T)": 114.4, "ZBL": 106.2, "Kr–C": 108.2, "Molière": 148.9}, {"distance_Å": 1.1, "r²SCAN": 72.38, "LDA": 69.44, "PBE0": 72.04, "ωB97M-V": 72.64, "Hartree–Fock": 76.96, "MP2": 72.31, "CCSD(T)": 73.28, "ZBL": 72.07, "Kr–C": 72.96, "Molière": 100.2}, {"distance_Å": 1.2, "r²SCAN": 46.06, "LDA": 43.53, "PBE0": 45.8, "ωB97M-V": 46.3, "Hartree–Fock": 50.36, "MP2": 45.99, "CCSD(T)": 46.97, "ZBL": 49.77, "Kr–C": 49.91, "Molière": 67.94}, {"distance_Å": 1.3, "r²SCAN": 29.43, "LDA": 27.11, "PBE0": 29.22, "ωB97M-V": 29.48, "Hartree–Fock": 33.26, "MP2": 29.31, "CCSD(T)": 30.17, "ZBL": 34.93, "Kr–C": 34.52, "Molière": 46.4}, {"distance_Å": 1.4, "r²SCAN": 18.28, "LDA": 16.24, "PBE0": 18.14, "ωB97M-V": 18.32, "Hartree–Fock": 21.67, "MP2": 18.41, "CCSD(T)": 18.93, "ZBL": 24.87, "Kr–C": 24.08, "Molière": 31.89}, {"distance_Å": 1.5, "r²SCAN": 10.76, "LDA": 8.612, "PBE0": 10.48, "ωB97M-V": 10.48, "Hartree–Fock": 14.07, "MP2": 10.65, "CCSD(T)": 11.11, "ZBL": 17.95, "Kr–C": 16.92, "Molière": 22.02}, {"distance_Å": 1.6, "r²SCAN": 5.57, "LDA": 3.368, "PBE0": 5.126, "ωB97M-V": 5.145, "Hartree–Fock": 8.789, "MP2": 5.143, "CCSD(T)": 5.708, "ZBL": 13.12, "Kr–C": 11.96, "Molière": 15.28}, {"distance_Å": 1.8, "r²SCAN": -0.731, "LDA": -2.695, "PBE0": -1.055, "ωB97M-V": -0.845, "Hartree–Fock": 2.555, "MP2": -1.235, "CCSD(T)": -0.587, "ZBL": 7.243, "Kr–C": 6.062, "Molière": 7.436}, {"distance_Å": 2.0, "r²SCAN": -3.231, "LDA": -5.063, "PBE0": -3.464, "ωB97M-V": -3.152, "Hartree–Fock": 0.047, "MP2": -3.581, "CCSD(T)": -3.102, "ZBL": 4.157, "Kr–C": 3.116, "Molière": 3.665}], "closest_approach": {"about": "The turning point of a head-on collision with that energy in the centre-of-mass frame, by interpolating each method's energies.", "values": [{"energy_eV": 1, "distance_Å": {"r²SCAN": 1.725, "LDA": 1.66, "PBE0": 1.712, "ωB97M-V": 1.716, "Hartree–Fock": 1.873, "MP2": 1.707, "CCSD(T)": 1.73, "ZBL": 2.569, "Kr–C": 2.349, "Molière": 2.374}, "formulas'_errors_in_%_of_r²SCAN's_distance": {"ZBL": 48.9, "Kr–C": 36.2, "Molière": 37.6}, "of_the_methods_but_Hartree–Fock": {"spread_in_%_of_r²SCAN's_distance": 4.1, "against_ZBL": "all stop the atoms closer together"}}, {"energy_eV": 3, "distance_Å": {"r²SCAN": 1.663, "LDA": 1.609, "PBE0": 1.652, "ωB97M-V": 1.654, "Hartree–Fock": 1.781, "MP2": 1.65, "CCSD(T)": 1.667, "ZBL": 2.123, "Kr–C": 2.012, "Molière": 2.057}, "formulas'_errors_in_%_of_r²SCAN's_distance": {"ZBL": 27.7, "Kr–C": 20.9, "Molière": 23.7}, "of_the_methods_but_Hartree–Fock": {"spread_in_%_of_r²SCAN's_distance": 3.5, "against_ZBL": "all stop the atoms closer together"}}, {"energy_eV": 10, "distance_Å": {"r²SCAN": 1.513, "LDA": 1.479, "PBE0": 1.508, "ωB97M-V": 1.508, "Hartree–Fock": 1.575, "MP2": 1.51, "CCSD(T)": 1.518, "ZBL": 1.69, "Kr–C": 1.652, "Molière": 1.717}, "formulas'_errors_in_%_of_r²SCAN's_distance": {"ZBL": 11.7, "Kr–C": 9.2, "Molière": 13.5}, "of_the_methods_but_Hartree–Fock": {"spread_in_%_of_r²SCAN's_distance": 2.6, "against_ZBL": "all stop the atoms closer together"}}, {"energy_eV": 30, "distance_Å": {"r²SCAN": 1.296, "LDA": 1.279, "PBE0": 1.294, "ωB97M-V": 1.296, "Hartree–Fock": 1.324, "MP2": 1.295, "CCSD(T)": 1.301, "ZBL": 1.344, "Kr–C": 1.339, "Molière": 1.416}, "formulas'_errors_in_%_of_r²SCAN's_distance": {"ZBL": 3.7, "Kr–C": 3.3, "Molière": 9.3}, "of_the_methods_but_Hartree–Fock": {"spread_in_%_of_r²SCAN's_distance": 1.7, "against_ZBL": "all stop the atoms closer together"}}, {"energy_eV": 100, "distance_Å": {"r²SCAN": 1.029, "LDA": 1.021, "PBE0": 1.028, "ωB97M-V": 1.029, "Hartree–Fock": 1.039, "MP2": 1.028, "CCSD(T)": 1.03, "ZBL": 1.015, "Kr–C": 1.02, "Molière": 1.1}, "formulas'_errors_in_%_of_r²SCAN's_distance": {"ZBL": -1.3, "Kr–C": -0.9, "Molière": 7.0}, "of_the_methods_but_Hartree–Fock": {"spread_in_%_of_r²SCAN's_distance": 0.9, "against_ZBL": "all stop the atoms farther apart"}}, {"energy_eV": 300, "distance_Å": {"r²SCAN": 0.771, "LDA": 0.767, "PBE0": 0.771, "ωB97M-V": 0.771, "Hartree–Fock": 0.776, "MP2": 0.771, "CCSD(T)": 0.772, "ZBL": 0.756, "Kr–C": 0.762, "Molière": 0.83}, "formulas'_errors_in_%_of_r²SCAN's_distance": {"ZBL": -1.9, "Kr–C": -1.2, "Molière": 7.6}, "of_the_methods_but_Hartree–Fock": {"spread_in_%_of_r²SCAN's_distance": 0.6, "against_ZBL": "all stop the atoms farther apart"}}, {"energy_eV": 1000, "distance_Å": {"r²SCAN": 0.525, "LDA": 0.524, "PBE0": 0.525, "ωB97M-V": 0.525, "Hartree–Fock": 0.526, "MP2": 0.525, "CCSD(T)": 0.525, "ZBL": 0.52, "Kr–C": 0.525, "Molière": 0.562}, "formulas'_errors_in_%_of_r²SCAN's_distance": {"ZBL": -1.0, "Kr–C": -0.1, "Molière": 7.0}, "of_the_methods_but_Hartree–Fock": {"spread_in_%_of_r²SCAN's_distance": 0.2, "against_ZBL": "all stop the atoms farther apart"}}, {"energy_eV": 3000, "distance_Å": {"r²SCAN": 0.3517, "LDA": 0.3511, "PBE0": 0.3516, "ωB97M-V": 0.3517, "Hartree–Fock": 0.3522, "MP2": 0.3518, "CCSD(T)": 0.3519, "ZBL": 0.349, "Kr–C": 0.3516, "Molière": 0.3607}, "formulas'_errors_in_%_of_r²SCAN's_distance": {"ZBL": -0.8, "Kr–C": 0.0, "Molière": 2.6}, "of_the_methods_but_Hartree–Fock": {"spread_in_%_of_r²SCAN's_distance": 0.2, "against_ZBL": "all stop the atoms farther apart"}}]}, "momentum_transfer_cross_section": {"about": "The classical scattering integral of 1 − cos θ over the impact area, at that energy in the centre-of-mass frame, by our own quadrature. A calculated curve counts only where it's positive, so the pair's attraction is left out. The nuclear stopping is the energy that the moving atom loses to one at rest, integrated over the impact area, and so is that area times half its loss in a head-on collision. It's for the elements' mean masses, and leaves out electronic stopping.", "values": [{"energy_eV": 100, "area_Å²": {"r²SCAN": 3.89, "LDA": 3.83, "PBE0": 3.89, "ωB97M-V": 3.9, "Hartree–Fock": 3.99, "MP2": 3.89, "CCSD(T)": 3.92, "ZBL": 3.85, "Kr–C": 3.88, "Molière": 4.46}, "formulas'_errors_in_%_of_r²SCAN's_area": {"ZBL": -1.0, "Kr–C": -0.2, "Molière": 14.7}, "nuclear_stopping": {"P on Zr": {"energy_in_the_laboratory_eV": 134, "eV_Å²": {"r²SCAN": 197.0, "ZBL": 195.0}}, "Zr on P": {"energy_in_the_laboratory_eV": 395, "eV_Å²": {"r²SCAN": 581.0, "ZBL": 575.0}}}}, {"energy_eV": 300, "area_Å²": {"r²SCAN": 2.34, "LDA": 2.31, "PBE0": 2.33, "ωB97M-V": 2.34, "Hartree–Fock": 2.37, "MP2": 2.33, "CCSD(T)": 2.34, "ZBL": 2.21, "Kr–C": 2.24, "Molière": 2.65}, "formulas'_errors_in_%_of_r²SCAN's_area": {"ZBL": -5.3, "Kr–C": -4.0, "Molière": 13.5}, "nuclear_stopping": {"P on Zr": {"energy_in_the_laboratory_eV": 402, "eV_Å²": {"r²SCAN": 355.0, "ZBL": 336.0}}, "Zr on P": {"energy_in_the_laboratory_eV": 1184, "eV_Å²": {"r²SCAN": 1050.0, "ZBL": 990.0}}}}, {"energy_eV": 1000, "area_Å²": {"r²SCAN": 1.12, "LDA": 1.12, "PBE0": 1.12, "ωB97M-V": 1.12, "Hartree–Fock": 1.13, "MP2": 1.12, "CCSD(T)": 1.12, "ZBL": 1.09, "Kr–C": 1.11, "Molière": 1.31}, "formulas'_errors_in_%_of_r²SCAN's_area": {"ZBL": -2.5, "Kr–C": -0.8, "Molière": 16.5}, "nuclear_stopping": {"P on Zr": {"energy_in_the_laboratory_eV": 1340, "eV_Å²": {"r²SCAN": 569.0, "ZBL": 554.0}}, "Zr on P": {"energy_in_the_laboratory_eV": 3945, "eV_Å²": {"r²SCAN": 1670.0, "ZBL": 1630.0}}}}, {"energy_eV": 3000, "area_Å²": {"r²SCAN": 0.535, "LDA": 0.533, "PBE0": 0.535, "ωB97M-V": 0.535, "Hartree–Fock": 0.537, "MP2": 0.535, "CCSD(T)": 0.535, "ZBL": 0.519, "Kr–C": 0.528, "Molière": 0.583}, "formulas'_errors_in_%_of_r²SCAN's_area": {"ZBL": -3.0, "Kr–C": -1.2, "Molière": 9.1}, "nuclear_stopping": {"P on Zr": {"energy_in_the_laboratory_eV": 4019, "eV_Å²": {"r²SCAN": 813.0, "ZBL": 789.0}}, "Zr on P": {"energy_in_the_laboratory_eV": 11836, "eV_Å²": {"r²SCAN": 2400.0, "ZBL": 2320.0}}}}]}, "electronic_states": {"about": "In r²SCAN. The screening is the energy as a share of the bare nuclei's repulsion. The spin is the excess of electrons with one spin over those with the other, or 2S. Where S² is well over S(S + 1), the determinant mixes several spin states, and its spin needn't be the true ground state's. Other methods' spins are given where their lowest configuration's differs. A dipole is positive if the second atom's end is. The next configuration's energy is over the lowest's, and is given only where one that was run lies within 1 eV. It has to differ in its numbers of σ, π, δ or φ electrons, or of doubly filled orbitals.", "values": [{"distance_Å": 0.2, "screening": 0.254, "electrons": "23 σ, 24 π, 8 δ", "spin": 1, "S²": 0.75, "highest_filled_level_eV": -2.71, "dipole_D": -0.71, "next_configuration_eV": 0.66, "starts_tried": 5}, {"distance_Å": 0.25, "screening": 0.195, "electrons": "23 σ, 24 π, 8 δ", "spin": 1, "S²": 0.75, "highest_filled_level_eV": -2.68, "dipole_D": -1.5, "next_configuration_eV": 0.68, "starts_tried": 6}, {"distance_Å": 0.3, "screening": 0.153, "electrons": "23 σ, 24 π, 8 δ", "spin": 1, "S²": 0.75, "highest_filled_level_eV": -2.61, "dipole_D": -2.5, "next_configuration_eV": 0.69, "starts_tried": 6}, {"distance_Å": 0.35, "screening": 0.123, "electrons": "23 σ, 24 π, 8 δ", "spin": 1, "S²": 0.75, "highest_filled_level_eV": -2.61, "dipole_D": -3.1, "next_configuration_eV": 0.79, "starts_tried": 6}, {"distance_Å": 0.4, "screening": 0.101, "electrons": "23 σ, 24 π, 8 δ", "spin": 1, "S²": 0.75, "highest_filled_level_eV": -2.67, "dipole_D": -3.45, "next_configuration_eV": 0.96, "starts_tried": 7}, {"distance_Å": 0.45, "screening": 0.0832, "electrons": "23 σ, 24 π, 8 δ", "spin": 1, "S²": 0.75, "highest_filled_level_eV": -3.98, "dipole_D": 2.17, "starts_tried": 8}, {"distance_Å": 0.5, "screening": 0.0674, "electrons": "24 σ, 23 π, 8 δ", "spin": 1, "S²": 0.75, "highest_filled_level_eV": -4.19, "dipole_D": 3.89, "starts_tried": 10}, {"distance_Å": 0.6, "screening": 0.0457, "electrons": "24 σ, 23 π, 8 δ", "spin": 1, "S²": 0.75, "highest_filled_level_eV": -3.81, "dipole_D": 4.65, "starts_tried": 13}, {"distance_Å": 0.7, "screening": 0.0329, "electrons": "24 σ, 23 π, 8 δ", "spin": 1, "S²": 0.75, "highest_filled_level_eV": -4.03, "dipole_D": 4.14, "starts_tried": 14}, {"distance_Å": 0.8, "screening": 0.0246, "electrons": "24 σ, 24 π, 7 δ", "spin": 1, "S²": 0.75, "highest_filled_level_eV": -4.73, "dipole_D": 3.03, "next_configuration_eV": 0.23, "starts_tried": 13}, {"distance_Å": 0.9, "screening": 0.0182, "electrons": "24 σ, 24 π, 7 δ", "spin": 1, "S²": 0.75, "highest_filled_level_eV": -3.59, "dipole_D": 2.33, "starts_tried": 15}, {"distance_Å": 1.0, "screening": 0.0131, "electrons": "25 σ, 24 π, 6 δ", "spin": 3, "S²": 3.75, "highest_filled_level_eV": -3.47, "dipole_D": 1.13, "spin_in_other_methods": {"LDA": 1, "PBE0": 1, "ωB97M-V": 1, "MP2": 1, "CCSD(T)": 1}, "next_configuration_eV": 0.09, "starts_tried": 20}, {"distance_Å": 1.1, "screening": 0.00922, "electrons": "25 σ, 24 π, 6 δ", "spin": 3, "S²": 3.75, "highest_filled_level_eV": -3.68, "dipole_D": 1.79, "starts_tried": 17}, {"distance_Å": 1.2, "screening": 0.0064, "electrons": "25 σ, 24 π, 6 δ", "spin": 3, "S²": 3.75, "highest_filled_level_eV": -3.25, "dipole_D": 2.05, "next_configuration_eV": 0.89, "starts_tried": 39}, {"distance_Å": 1.3, "screening": 0.00443, "electrons": "25 σ, 24 π, 6 δ", "spin": 3, "S²": 3.76, "highest_filled_level_eV": -2.77, "dipole_D": 2.1, "spin_in_other_methods": {"LDA": 1, "ωB97M-V": 1, "CCSD(T)": 1}, "next_configuration_eV": 0.09, "starts_tried": 43}, {"distance_Å": 1.4, "screening": 0.00296, "electrons": "26 σ, 24 π, 5 δ", "spin": 3, "S²": 3.76, "highest_filled_level_eV": -3.54, "dipole_D": -0.56, "spin_in_other_methods": {"LDA": 1, "ωB97M-V": 1, "MP2": 1, "CCSD(T)": 1}, "next_configuration_eV": 0.21, "starts_tried": 42}, {"distance_Å": 1.5, "screening": 0.00187, "electrons": "26 σ, 24 π, 5 δ", "spin": 3, "S²": 3.76, "highest_filled_level_eV": -3.68, "dipole_D": 0.48, "spin_in_other_methods": {"LDA": 1, "PBE0": 1, "ωB97M-V": 1, "MP2": 1, "CCSD(T)": 1}, "next_configuration_eV": 0.06, "starts_tried": 42}, {"distance_Å": 1.6, "screening": 0.00103, "electrons": "27 σ, 24 π, 4 δ", "spin": 1, "S²": 1.05, "highest_filled_level_eV": -3.86, "dipole_D": 1.66, "next_configuration_eV": 0.18, "starts_tried": 37}, {"distance_Å": 1.8, "screening": -0.000152, "electrons": "27 σ, 24 π, 4 δ", "spin": 1, "S²": 0.75, "highest_filled_level_eV": -4.3, "dipole_D": 3.22, "next_configuration_eV": 0.59, "starts_tried": 30}, {"distance_Å": 2.0, "screening": -0.000748, "electrons": "27 σ, 24 π, 4 δ", "spin": 1, "S²": 0.76, "highest_filled_level_eV": -4.46, "dipole_D": 4.52, "next_configuration_eV": 0.51, "starts_tried": 28}]}, "convergence_with_the_basis": [{"distance_Å": 0.35, "r²SCAN_eV": {"double_zeta": 3057.8, "triple_zeta": 3035.3, "quadruple_zeta": 3032.7}, "triple_over_quadruple_in_%": 0.1}, {"distance_Å": 0.8, "r²SCAN_eV": {"double_zeta": 267.2, "triple_zeta": 265.5, "quadruple_zeta": 265.1}, "triple_over_quadruple_in_%": 0.2}, {"distance_Å": 1.3, "r²SCAN_eV": {"double_zeta": 29.79, "triple_zeta": 29.43, "quadruple_zeta": 29.33}, "triple_over_quadruple_in_%": 0.3}, {"distance_Å": 1.6, "r²SCAN_eV": {"double_zeta": 5.661, "triple_zeta": 5.57, "quadruple_zeta": 5.554}, "triple_over_quadruple_in_%": 0.3}], "against_VASP": {"about": "How close VASP's PAW files can come. These are other runs than those above: r²SCAN without spin and with Fermi smearing of 0.3 eV, for the pair and its atoms, so that both codes treat spin and occupations alike. The values are free energies. VASP had its PBE-made files, a cubic box of 11 Å and the stated cutoff. Its error is against PySCF with all electrons, and includes those of its frozen cores, its overlapping spheres, its cutoff and its box, and that of PySCF's basis. The box's reached 3.5% in tests with Cs, at 3 eV. VASP's error is given as a percentage only where the all-electron repulsion is over 3 eV. A null is a run that didn't converge or finish, as VASP's may not where its spheres overlap far.", "values": [{"distance_Å": 0.8, "all_electrons_eV": 263.3, "VASP_eV": {"P and Zr_sv at 400 eV": 188.6, "P_h and Zr_sv_GW at 900 eV": 251.9}, "error_in_%": {"P and Zr_sv at 400 eV": -28.4, "P_h and Zr_sv_GW at 900 eV": -4.3}}, {"distance_Å": 0.9, "all_electrons_eV": 172.6, "VASP_eV": {"P and Zr_sv at 400 eV": 131.1, "P_h and Zr_sv_GW at 900 eV": 168.5}, "error_in_%": {"P and Zr_sv at 400 eV": -24.0, "P_h and Zr_sv_GW at 900 eV": -2.3}}, {"distance_Å": 1.0, "all_electrons_eV": 111.5, "VASP_eV": {"P and Zr_sv at 400 eV": 90.12, "P_h and Zr_sv_GW at 900 eV": 109.6}, "error_in_%": {"P and Zr_sv at 400 eV": -19.2, "P_h and Zr_sv_GW at 900 eV": -1.8}}, {"distance_Å": 1.1, "all_electrons_eV": 71.06, "VASP_eV": {"P and Zr_sv at 400 eV": 60.59, "P_h and Zr_sv_GW at 900 eV": 69.98}, "error_in_%": {"P and Zr_sv at 400 eV": -14.7, "P_h and Zr_sv_GW at 900 eV": -1.5}}, {"distance_Å": 1.2, "all_electrons_eV": 44.72, "VASP_eV": {"P and Zr_sv at 400 eV": 39.61, "P_h and Zr_sv_GW at 900 eV": 44.11}, "error_in_%": {"P and Zr_sv at 400 eV": -11.4, "P_h and Zr_sv_GW at 900 eV": -1.4}}, {"distance_Å": 1.3, "all_electrons_eV": 27.74, "VASP_eV": {"P and Zr_sv at 400 eV": 25.11, "P_h and Zr_sv_GW at 900 eV": 27.4}, "error_in_%": {"P and Zr_sv at 400 eV": -9.5, "P_h and Zr_sv_GW at 900 eV": -1.2}}, {"distance_Å": 1.4, "all_electrons_eV": 16.6, "VASP_eV": {"P and Zr_sv at 400 eV": 15.23, "P_h and Zr_sv_GW at 900 eV": 16.43}, "error_in_%": {"P and Zr_sv at 400 eV": -8.2, "P_h and Zr_sv_GW at 900 eV": -1.0}}, {"distance_Å": 1.5, "all_electrons_eV": 8.92, "VASP_eV": {"P and Zr_sv at 400 eV": 8.291, "P_h and Zr_sv_GW at 900 eV": 8.841}, "error_in_%": {"P and Zr_sv at 400 eV": -7.0, "P_h and Zr_sv_GW at 900 eV": -0.9}}, {"distance_Å": 1.6, "all_electrons_eV": 3.502, "VASP_eV": {"P and Zr_sv at 400 eV": 3.254, "P_h and Zr_sv_GW at 900 eV": 3.461}, "error_in_%": {"P and Zr_sv at 400 eV": -7.1, "P_h and Zr_sv_GW at 900 eV": -1.2}}, {"distance_Å": 1.8, "all_electrons_eV": -2.732, "VASP_eV": {"P and Zr_sv at 400 eV": -2.762, "P_h and Zr_sv_GW at 900 eV": -2.748}}, {"distance_Å": 2.0, "all_electrons_eV": -5.214, "VASP_eV": {"P and Zr_sv at 400 eV": -5.211, "P_h and Zr_sv_GW at 900 eV": -5.217}}]}, "run_times": ["a free atom's levels in PySCF, in r²SCAN and then Hartree–Fock, to choose its frozen core, 2 runs (1 atoms): 3 to 7 s each on 16 vCPUs (AMD EPYC).", "all-electron runs of a free atom in PySCF: a search of its configurations in r²SCAN, and then LDA, PBE0, ωB97M-V, Hartree–Fock, MP2 and CCSD(T), 2 runs (1 atoms): 10 to 186 s each on 16 vCPUs (AMD EPYC, Intel Xeon).", "all-electron runs of the pair at each distance in PySCF: a search of its configurations in r²SCAN, and then LDA, PBE0, ωB97M-V, Hartree–Fock, MP2 and CCSD(T) (2 atoms): 3,682 s on 32 vCPUs (Intel Xeon).", "a search of the pair's configurations, in all-electron Hartree–Fock in PySCF (2 atoms): 919 s on 16 vCPUs (Intel Xeon).", "all-electron runs of a free atom in PySCF, from each high-spin filling of its s and d orbitals: r²SCAN, LDA, PBE0, ωB97M-V, Hartree–Fock, MP2 and CCSD(T) (1 atoms): 259 s on 16 vCPUs (AMD EPYC).", "all-electron r²SCAN single points without spin in PySCF, of the pair and its atoms (2 atoms): 74 s on 16 vCPUs (AMD EPYC)."]}